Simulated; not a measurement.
{"formula": "C6H6CdN10O2S", "space_group": "P-1", "property": "electric field gradients and quadrupole couplings", "method": {"name": "r²SCAN+rVV10", "program": "dft", "known_error": "In our tests on 74 crystals, 83 quadrupole couplings of various elements lay typically 10% from the measured ones, and within 25% four times in five, though small ones can be far off."}, "notes": ["The gradients are for atoms at rest. Vzz is the tensor's principal value of largest size. A coupling is the size of eQVzz/h, for the isotope's tabulated quadrupole moment Q (Stone, IAEA, INDC(NDS)-0833, 2021). A site's number counts its element's sites in the structure's order.", "Our tests had no ²H, and no ¹⁴N in a molecule. Where water or a CH₃, NH₃ or NH₄ group turns, a measured coupling is an average, and can be far smaller.", "The remaining notes are on the crystal's structure and ground state.", "r²SCAN makes azides too stable beside N₂. So an azide can seem stable though the real one would release energy by giving off N₂.", "The gap in r²SCAN+rVV10 is typically 20 to 30% too narrow, by our tests."], "caution": "Some of these results are doubtful; see the notes after them.", "values": {"sites": {"Cd": {"Vzz_1e21_V_per_m2": 3.78, "asymmetry": 0.62}, "C1": {"Vzz_1e21_V_per_m2": -2.93, "asymmetry": 0.72}, "C2": {"Vzz_1e21_V_per_m2": -2.58, "asymmetry": 0.37}, "C3": {"Vzz_1e21_V_per_m2": -2.49, "asymmetry": 0.18}, "C4": {"Vzz_1e21_V_per_m2": -2.22, "asymmetry": 0.11}, "C5": {"Vzz_1e21_V_per_m2": -3.14, "asymmetry": 0.66}, "C6": {"Vzz_1e21_V_per_m2": -2.62, "asymmetry": 0.27}, "O1": {"Vzz_1e21_V_per_m2": 11.1, "asymmetry": 0.16, "isotope": "17O", "quadrupole_coupling_size_MHz": 6.87, "highest_NQR_line_MHz": 2.05}, "O2": {"Vzz_1e21_V_per_m2": 11.5, "asymmetry": 0.16, "isotope": "17O", "quadrupole_coupling_size_MHz": 7.11, "highest_NQR_line_MHz": 2.12}, "N1": {"Vzz_1e21_V_per_m2": -6.29, "asymmetry": 0.12, "Vzz_axis": "at 53° to its shortest bond (to C)", "isotope": "14N", "quadrupole_coupling_size_MHz": 3.11, "highest_NQR_line_MHz": 2.43}, "N2": {"Vzz_1e21_V_per_m2": 6.16, "asymmetry": 0.15, "Vzz_axis": "towards a neighbouring N", "isotope": "14N", "quadrupole_coupling_size_MHz": 3.04, "highest_NQR_line_MHz": 2.4}, "N3": {"Vzz_1e21_V_per_m2": -6.49, "asymmetry": 0.43, "Vzz_axis": "at 89° to its shortest bond (to C)", "isotope": "14N", "quadrupole_coupling_size_MHz": 3.21, "highest_NQR_line_MHz": 2.75}, "N4": {"Vzz_1e21_V_per_m2": -1.11, "asymmetry": 0.23, "Vzz_axis": "towards a neighbouring N", "isotope": "14N", "quadrupole_coupling_size_MHz": 0.547, "highest_NQR_line_MHz": 0.442}, "N5": {"Vzz_1e21_V_per_m2": -1.75, "asymmetry": 0.96, "Vzz_axis": "at 88° to its shortest bond (to N)", "isotope": "14N", "quadrupole_coupling_size_MHz": 0.864, "highest_NQR_line_MHz": 0.856}, "N6": {"Vzz_1e21_V_per_m2": -6.33, "asymmetry": 0.15, "Vzz_axis": "at 52° to its shortest bond (to C)", "isotope": "14N", "quadrupole_coupling_size_MHz": 3.13, "highest_NQR_line_MHz": 2.46}, "N7": {"Vzz_1e21_V_per_m2": -6.66, "asymmetry": 0.42, "Vzz_axis": "at 89° to its shortest bond (to C)", "isotope": "14N", "quadrupole_coupling_size_MHz": 3.29, "highest_NQR_line_MHz": 2.81}, "N8": {"Vzz_1e21_V_per_m2": -1.87, "asymmetry": 0.37, "Vzz_axis": "at 89° to its shortest bond (to N)", "isotope": "14N", "quadrupole_coupling_size_MHz": 0.922, "highest_NQR_line_MHz": 0.778}, "N9": {"Vzz_1e21_V_per_m2": -1.08, "asymmetry": 0.19, "Vzz_axis": "towards a neighbouring N", "isotope": "14N", "quadrupole_coupling_size_MHz": 0.533, "highest_NQR_line_MHz": 0.425}, "N10": {"Vzz_1e21_V_per_m2": 6.49, "asymmetry": 0.29, "Vzz_axis": "towards a neighbouring N", "isotope": "14N", "quadrupole_coupling_size_MHz": 3.21, "highest_NQR_line_MHz": 2.63}, "H1": {"Vzz_1e21_V_per_m2": 2.96, "asymmetry": 0.08, "isotope": "2H", "quadrupole_coupling_size_MHz": 0.204, "highest_NQR_line_MHz": 0.157}, "H2": {"Vzz_1e21_V_per_m2": 2.78, "asymmetry": 0.11, "isotope": "2H", "quadrupole_coupling_size_MHz": 0.192, "highest_NQR_line_MHz": 0.15}, "H3": {"Vzz_1e21_V_per_m2": 2.93, "asymmetry": 0.09, "isotope": "2H", "quadrupole_coupling_size_MHz": 0.203, "highest_NQR_line_MHz": 0.156}, "H4": {"Vzz_1e21_V_per_m2": 2.89, "asymmetry": 0.08, "isotope": "2H", "quadrupole_coupling_size_MHz": 0.2, "highest_NQR_line_MHz": 0.154}, "H5": {"Vzz_1e21_V_per_m2": 2.76, "asymmetry": 0.1, "isotope": "2H", "quadrupole_coupling_size_MHz": 0.191, "highest_NQR_line_MHz": 0.148}, "H6": {"Vzz_1e21_V_per_m2": 2.82, "asymmetry": 0.11, "isotope": "2H", "quadrupole_coupling_size_MHz": 0.195, "highest_NQR_line_MHz": 0.151}, "S": {"Vzz_1e21_V_per_m2": -7.67, "asymmetry": 0.37, "isotope": "33S", "quadrupole_coupling_size_MHz": 12.9, "highest_NQR_line_MHz": 6.58}}}, "structure": {"cell": {"a": 6.535, "b": 9.841, "c": 10.751, "alpha": 64.88, "beta": 81.98, "gamma": 89.3}, "sites": [["Cd", "2i", 0.2335, 0.0103, 0.072], ["C", "2i", 0.0056, 0.3831, 0.183], ["C", "2i", 0.0976, 0.8569, 0.7485], ["C", "2i", 0.1493, 0.3125, 0.1312], ["C", "2i", 0.2521, 0.6728, 0.3368], ["C", "2i", 0.2792, 0.602, 0.4721], ["C", "2i", 0.3145, 0.8514, 0.3954], ["O", "2i", 0.4197, 0.5442, 0.7347], ["O", "2i", 0.4885, 0.1783, 0.364], ["N", "2i", 0.0834, 0.1642, 0.1745], ["N", "2i", 0.0784, 0.1486, 0.8793], ["N", "2i", 0.1518, 0.7256, 0.7401], ["N", "2i", 0.1659, 0.1895, 0.7628], ["N", "2i", 0.2438, 0.2298, 0.6489], ["N", "2i", 0.2734, 0.8266, 0.2913], ["N", "2i", 0.3192, 0.7174, 0.5091], ["N", "2i", 0.324, 0.6388, 0.0059], ["N", "2i", 0.3795, 0.758, 0.9858], ["N", "2i", 0.4354, 0.8829, 0.9632], ["H", "2i", -0.0053, 0.4979, 0.1684], ["H", "2i", 0.1954, 0.959, 0.6989], ["H", "2i", 0.222, 0.6238, 0.2681], ["H", "2i", 0.2935, 0.3605, 0.0646], ["H", "2i", 0.2774, 0.4849, 0.5439], ["H", "2i", 0.3449, 0.959, 0.3952], ["S", "2i", 0.3772, 0.6971, 0.6623]], "relaxed_in": "r²SCAN+rVV10", "starting_structure": "a measured one from the Crystallography Open Database"}, "ground_state": {"method": "r²SCAN+rVV10", "program": "dft", "energy_above_hull_meV_per_atom": 405, "magnetic_order": "none"}, "notes_on_the_results": {"notes": ["By Löwdin's projections, N10's p orbital along the axis of Vzz holds 1.18 electrons, and the two across it 1.46 each on average; N3's p orbital along the axis of Vzz holds 1.54 electrons, and the two across it 1.23 each on average; N7's p orbital along the axis of Vzz holds 1.54 electrons, and the two across it 1.23 each on average. These counts move charge from anions to cations, so they compare only between sites with like neighbours, and to about 0.03 electron. In our tests such counts followed large changes of a gradient, but not always those of about 10%.", "Where the asymmetry is near 1, Vzz's sign and axis say little."]}, "run_times": {"this_property": ["r²SCAN+rVV10 single point with electric field gradients (52 atoms, 72 k-points): 39 s on 16 vCPUs (AMD EPYC).", "r²SCAN+rVV10 single point (52 atoms, 72 k-points): 52 s on 16 vCPUs (AMD EPYC).", "Together these used 24 vCPU-minutes."]}}